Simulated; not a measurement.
{"formula": "Ca2NiPt3Sb4", "space_group": "P-4m2", "property": "Bader charges", "method": {"name": "r²SCAN, with Bader's analysis of the density", "program": "our DFT code", "known_error": "In our tests on over 100 crystals, our DFT code's and VASP's mean charges of an element differed by 0.01 e in the median, and by about 0.3 e at most, in perchlorates, where our DFT code's match a calculation with all the electrons."}, "notes": ["Sites are numbered by element in the order of the structure's list, and are given only where an element's atoms differ by 0.05 e or more.", "A Bader charge is not an oxidation state: in a salt it's usually smaller, and in an alloy it also counts how the atoms share the space.", "Our own script averages the atoms' charges, and gives any maximum of the density on a bond between two like atoms of a non-metal or metalloid to those atoms.", "Electrons between the atoms, as in an electride, count as an atom's unless the density has a maximum there.", "The values leave out spin–orbit coupling."], "values": {"mean_charges_e": {"Ca": 1.47, "Ni": -0.2, "Pt": -1.19, "Sb": 0.21}, "charges_of_unlike_sites_e": {"Pt1": -1.1, "Pt2": -1.23, "Sb1": 0.4, "Sb2": 0.4, "Sb3": 0.01}, "mean_basin_volumes_Å3": {"Ca": 14.9, "Ni": 16.5, "Pt": 26.5, "Sb": 23.8}}, "structure": {"cell": {"a": 4.53, "c": 10.77}, "sites": [["Ca", "2g", 0, 0.5, 0.2299], ["Ni", "1a", 0, 0, 0], ["Pt", "1b", 0.5, 0.5, 0], ["Pt", "2g", 0, 0.5, 0.6342], ["Sb", "1c", 0.5, 0.5, 0.5], ["Sb", "1d", 0, 0, 0.5], ["Sb", "2g", 0, 0.5, 0.8754]], "relaxed_in": "r²SCAN", "starting_structure": "a calculated one from the Alexandria database"}, "ground_state": {"method": "r²SCAN", "program": "our DFT code", "energy_above_hull_meV_per_atom": 112, "magnetic_order": "none"}, "run_times": {"this_property": ["Our DFT code, r²SCAN single point with Bader charges (10 atoms, 384 k-points): 78 s on 4 vCPUs (Intel Xeon)."]}}